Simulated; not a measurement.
{"formula": "YbNi2B2C", "space_group": "I4/mmm", "property": "Bader charges", "method": {"name": "r²SCAN, with Bader's analysis of the density", "program": "our DFT code", "known_error": "In our tests on over 100 crystals, our DFT code's and VASP's mean charges of an element differed by 0.01 e in the median, and by about 0.3 e at most, in perchlorates, where our DFT code's match a calculation with all the electrons."}, "notes": ["A Bader charge is not an oxidation state: in a salt it's usually smaller, and in an alloy it also counts how the atoms share the space.", "Our own script averages the atoms' charges, and gives any maximum of the density on a bond between two like atoms of a non-metal or metalloid to those atoms.", "Electrons between the atoms, as in an electride, count as an atom's unless the density has a maximum there.", "The values leave out spin–orbit coupling.", "The remaining notes are on the crystal's structure and ground state.", "r²SCAN binds trivalent Yb too weakly, by about 0.6 eV for each Yb atom beyond its usual error, and divalent YbCl₂ by 0.4, in our tests against measurement. It also puts Yb's filled 4f levels too high, which narrows the gap of a compound of divalent Yb or closes it."], "caution": "The crystal's structure or ground state is in some doubt; see the notes after the results.", "structure": {"cell": {"a": 3.496, "c": 10.352}, "sites": [["Yb", "2a", 0, 0, 0], ["Ni", "4d", 0, 0.5, 0.25], ["B", "4e", 0, 0, 0.357], ["C", "2b", 0, 0, 0.5]], "relaxed_in": "r²SCAN", "starting_structure": "a calculated one from the Materials Project"}, "values": {"mean_charges_e": {"Yb": 1.59, "Ni": -0.11, "B": 0.53, "C": -2.43}, "mean_basin_volumes_Å3": {"Yb": 13.3, "Ni": 11.8, "B": 6.4, "C": 13.7}}, "ground_state": {"method": "r²SCAN", "program": "our DFT code", "energy_above_hull_meV_per_atom": 0, "magnetic_order": "none"}, "notes_on_the_results": {"notes": ["The remaining notes are on the crystal's structure and ground state.", "Two compounds that might be among its lowest competing phases, Yb₂Ni₁₅B₉ (space group Cmce, with 104 atoms in its primitive cell) and YbNi₄B (structure by analogy, space group Imma, with 36 atoms in its primitive cell), went uncalculated, so the energy above the hull may be too low.", "Spin–orbit coupling takes the ground state's density of states at the Fermi level from 0.45 to 0.76 per eV per atom. So large a change may come from a sharp peak, and is then unreliable."]}, "run_times": {"this_property": ["Our DFT code, r²SCAN single point with Bader charges (6 atoms, 1,600 k-points): 26 s on 4 vCPUs (AMD EPYC)."]}}